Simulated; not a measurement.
{"formula": "ZnMn3F8", "space_group": "C222", "property": "band gap and magnetic moments under pressure", "method": {"name": "r²SCAN+U (U = 1.7 eV on Mn), from cells of slightly less and more volume with the shape and atoms relaxed, at 0 K", "program": "dft", "known_error": "In our tests of r²SCAN on nine mostly stiff crystals without moments, the gap's dE/d ln V was on average 1.0 eV from the measured one and its dE/dP 7 meV per GPa, though a soft crystal's error per GPa can be many times that, and those tests say nothing of a magnet's slopes."}, "notes": ["The remaining notes are on the crystal's structure and ground state.", "In our tests on five chlorides and bromides, the gap in r²SCAN with a U was up to 1.5 eV too narrow. We have tested no fluoride, whose gap may be several eV too narrow.", "r²SCAN+U can choose the wrong magnetic order, or give one to a crystal that really has none."], "caution": "Some of these results are doubtful; see the notes after them.", "structure": {"cell": {"a": 5.61, "b": 9.978, "c": 6.242}, "sites": [["Zn", "2a", 0, 0, 0], ["Mn", "2d", 0, 0, 0.5], ["Mn", "4k", 0.25, 0.25, 0.2466], ["F", "4g", 0, 0.2066, 0], ["F", "4h", 0, 0.2136, 0.5], ["F", "8l", 0.2346, 0.0348, 0.2411]], "relaxed_in": "r²SCAN+U (U = 1.7 eV on Mn)", "starting_structure": "a calculated one from the Alexandria database"}, "values": {"gap_slope_with_pressure_meV_per_GPa": 2.9, "gap_slope_with_log_volume_eV": -0.14, "least_direct_gap_slope_with_log_volume_eV": -0.23, "log_moment_slope_with_log_volume": 0.04, "hydrostatic_bulk_modulus_GPa": 47.4}, "ground_state": {"method": "r²SCAN+U", "program": "dft", "energy_above_hull_meV_per_atom": 82, "band_gap_eV": 3.43, "magnetic_order": "ferrimagnetic", "kind_of_order_is_decided_in_this_method": false}, "notes_on_the_results": {"notes": ["With 2% less and more volume (steps of 0.02 in ln V), and the shape and atoms relaxed, in the same magnetic order, the pressure changes by +0.98 and −0.91 GPa, which is a bulk modulus of 47.4 GPa. Each 1% of volume changes a by 0.54%, b by 0.37% and c by 0.09%.", "The r²SCAN+U gap changes by +2 meV when squeezed and by −4 meV when stretched, so dE/d ln V is −0.14 eV and dE/dP is 2.9 meV per GPa.", "The least direct gap changes by +5 meV when squeezed and by −4 meV when stretched, so its dE/d ln V is −0.23 eV and its dE/dP is 4.9 meV per GPa.", "The integral of the spin density's size, which is 1.23 μB per atom, changes by −0.08% when squeezed and by +0.07% when stretched, so d ln m/d ln V is 0.04. The net moment doesn't change.", "A slope of under 1 eV in the volume is within the method's error, so even its sign is unsure.", "The remaining notes are on the crystal's structure and ground state.", "The magnetic order is undecided, since the lowest states are too close to rank with confidence.", "The gap depends on the order: in r²SCAN+U and on the same k-points, another state, with opposed spins and no net moment, has a gap that is 0.13 eV wider."]}, "run_times": {"this_property": ["r²SCAN+U relaxation in a fixed cell, 7 runs (12 atoms, 240 k-points, spin-polarised): from 25 s (2 steps) to 52 s (5 steps) on 16 vCPUs (AMD EPYC), summing to 4.5 min.", "r²SCAN+U single point with band energies, 3 runs (12 atoms, 240 k-points, spin-polarised): from 22 s (bands at 71 k-points) to 29 s (bands at 96 k-points) on 16 vCPUs (AMD EPYC), summing to 76 s.", "Together these used 92 vCPU-minutes."]}}